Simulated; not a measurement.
{"formula": "Cu2HgGeSe2S2", "space_group": "C2", "property": "band gap", "method": {"name": "HSE06, without phonons or spin–orbit coupling, but for the values that name the coupling", "program": "dft", "known_error": "In our tests on 80 compounds of Cu or Ag, HSE06 missed the measured gap by 0.35 eV on average, and was usually too narrow."}, "notes": ["The change that spin–orbit coupling makes to the gap is from HSE06 made self-consistent with it.", "The remaining notes are on the crystal's structure and ground state.", "The ground state's two gaps alone don't show whether spin–orbit coupling has inverted the bands."], "structure": {"cell": {"a": 12.109, "b": 5.641, "c": 5.655, "beta": 117.1}, "sites": [["Cu", "4c", 0.2503, 0, 0.28], ["Hg", "2a", 0, 0.5022, 0], ["Ge", "2b", 0, 0.0176, 0.5], ["Se", "4c", 0.1397, 0.7804, 0.8653], ["S", "4c", 0.1323, 0.234, 0.4038]], "relaxed_in": "r²SCAN", "starting_structure": "a calculated one from the Open Quantum Materials Database"}, "values": {"band_gap_eV": 0.76, "gap_type": "direct", "valence_top_at": "Γ", "conduction_bottom_at": "Γ", "least_direct_gap_eV": 0.76, "band_gap_with_spin_orbit_eV": 0.74, "least_direct_gap_with_spin_orbit_eV": 0.74}, "ground_state": {"method": "r²SCAN", "program": "dft", "energy_above_hull_meV_per_atom": 19, "band_gap_eV": 0.06, "band_gap_with_spin_orbit_eV": 0.05, "magnetic_order": "none"}, "run_times": {"this_property": ["HSE06 single point with band energies, 4 runs (8 atoms): from 63 s (75 k-points, bands at 5 k-points) to 3.5 min (5×5×5 k-mesh, bands at 1 k-point) on 16 vCPUs, summing to 7.8 min.", "HSE06 single point, 2 runs (8 atoms): 39 s (75 k-points) and 2.5 min (5×5×5 k-mesh) on 16 vCPUs.", "HSE06+SOC single point with band energies, 2 runs (8 atoms, 75 k-points): 6.6 min (bands at 1 k-point) and 21 min (bands at 5 k-points) on 16 vCPUs (AMD EPYC).", "Together these used 10 vCPU-hours."]}}